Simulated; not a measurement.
{"formula": "SmEr3S6", "space_group": "P2_1/m", "property": "Bader charges", "method": {"name": "r²SCAN, with Bader's analysis of the density", "program": "our DFT code", "known_error": "In our tests on ten compounds of lanthanides with 4f in the core, our DFT code's charge on the lanthanide was 0.03 to 0.08 e higher than VASP's, and no other element's differed by more."}, "notes": ["Sites are numbered by element in the order of the structure's list, and are given only where an element's atoms differ by 0.05 e or more.", "A Bader charge is not an oxidation state: in a salt it's usually smaller, and in an alloy it also counts how the atoms share the space.", "Our own script averages the atoms' charges, and gives any maximum of the density on a bond between two like atoms of a non-metal or metalloid to those atoms.", "The remaining notes are on the crystal's structure and ground state.", "Sm and Er are calculated as trivalent, with their 4f electrons held in the core, so those moments and levels are left out. Their PAW files are pslibrary's, regenerated with an added f projector that was set by agreement with VASP.", "Sm's empty 4f level may really lie below the conduction band, and narrow the gap.", "The gap in r²SCAN is typically 20 to 30% too narrow, by our tests."], "structure": {"cell": {"a": 10.965, "b": 3.933, "c": 11.23, "beta": 108.84}, "sites": [["Sm", "2e", 0.0475, 0.25, 0.1938], ["Er", "2e", 0.1613, 0.25, 0.5858], ["Er", "2e", 0.4384, 0.25, 0.3324], ["Er", "2e", 0.681, 0.25, 0.0023], ["S", "2e", 0.1159, 0.25, 0.9633], ["S", "2e", 0.3955, 0.25, 0.56], ["S", "2e", 0.4775, 0.25, 0.1122], ["S", "2e", 0.738, 0.25, 0.7733], ["S", "2e", 0.8046, 0.25, 0.2511], ["S", "2e", 0.9183, 0.25, 0.5949]], "relaxed_in": "r²SCAN", "starting_structure": "a calculated one from the Materials Project"}, "values": {"mean_charges_e": {"Sm": 1.97, "Er": 1.98, "S": -1.32}, "charges_of_unlike_sites_e": {"S1": -1.31, "S2": -1.34, "S3": -1.29, "S4": -1.34, "S5": -1.29, "S6": -1.34}, "mean_basin_volumes_Å3": {"Sm": 17.6, "Er": 14.8, "S": 27.9}}, "ground_state": {"method": "r²SCAN", "program": "our DFT code", "energy_above_hull_meV_per_atom": 0, "magnetic_order_without_4f_moments": "none"}, "run_times": {"this_property": ["Our DFT code, r²SCAN single point with Bader charges (20 atoms, 90 k-points): 14 s on 16 vCPUs (AMD EPYC)."]}}